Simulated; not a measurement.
{"formula": "Pr2Ni7", "space_group": "R-3m", "property": "magnetic moments under pressure", "method": {"name": "r²SCAN, from cells of slightly less and more volume with the shape and atoms relaxed, at 0 K", "program": "our DFT code", "known_error": "In our tests of r²SCAN on three strongly magnetic metals, the net moment's fall with pressure was within 12% of the measured one in two of them, but three times too small in YFe₂, and in 29 crystals whose d ln m/d ln V was 1 or more, another meta-GGA found no magnetic order in half, and typically differed by a factor of two in the rest; none of those tests used our PAW files with 4f in the core."}, "notes": ["The remaining notes are on the crystal's structure and ground state.", "Pr is calculated as trivalent, with its 4f electrons held in the core, so their moment and levels are left out. Its PAW file is pslibrary's, regenerated with an added f projector that was set by agreement with VASP.", "r²SCAN can give a metal moments that are too large, or that the real one lacks, and can choose the wrong order."], "caution": "The crystal's structure or ground state is in some doubt; see the notes after the results.", "structure": {"cell": {"a": 4.992, "c": 36.507}, "sites": [["Pr", "6c", 0, 0, 0.3533], ["Pr", "6c", 0, 0, 0.4495], ["Ni", "3a", 0, 0, 0], ["Ni", "6c", 0, 0, 0.1128], ["Ni", "6c", 0, 0, 0.2211], ["Ni", "9d", 0.5, 0, 0.5], ["Ni", "18h", 0.1659, 0.8341, 0.9412]], "relaxed_in": "r²SCAN", "starting_structure": "a calculated one from the Materials Project"}, "values": {"log_moment_slope_with_log_volume": 2.28, "hydrostatic_bulk_modulus_GPa": 136}, "ground_state": {"method": "r²SCAN", "program": "our DFT code", "energy_above_hull_meV_per_atom": 0, "magnetic_order_without_4f_moments": "ferromagnetic", "kind_of_order_is_decided_in_this_method": false}, "notes_on_the_results": {"notes": ["With 2% less and more volume (steps of 0.02 in ln V), and the shape and atoms relaxed, in the same magnetic order, the pressure changes by +2.85 and −2.59 GPa, which is a bulk modulus of 136 GPa. Each 1% of volume changes a by 0.33% and c by 0.34%.", "The integral of the spin density's size, which is 0.31 μB per atom, changes by −4.47% when squeezed and by +4.66% when stretched, so d ln m/d ln V is 2.28. The net moment changes by −0.059 and +0.060 μB per formula unit.", "The remaining notes are on the crystal's structure and ground state.", "The magnetic order is undecided, since the lowest states are too close to rank with confidence."]}, "run_times": {"this_property": ["Our DFT code, r²SCAN relaxation in a fixed cell, 5 runs (18 atoms, 432 k-points, spin-polarised): from 36 s to 2.1 min (both of those: 3 steps) on 16 vCPUs, summing to 6.8 min."]}}